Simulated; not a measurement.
{"formula": "KNaCdO2", "space_group": "C2/c", "property": "refractive index and optical absorption", "method": {"name": "r²SCAN by independent particles, moved to HSE06's gap, without excitons, local fields, phonons or spin–orbit coupling", "program": "dft", "known_error": "In our tests on 54 crystals with direct gaps over 1.2 eV, it missed the refractive index measured below the gap by 3% on average, while Abbe numbers were about a quarter too high, and absorption near the edge was often only half the measured."}, "notes": ["The onsets share the error of HSE06's gap. In our tests on 31 oxides and halides of Zn, Cd, Ga, In, Ge, Sn or Sb, HSE06's gap was nearly always narrower than the measured one, by 0.55 eV on average.", "The remaining notes are on the crystal's structure and ground state.", "The gap of an oxide of Zn, Cd, In or tetravalent Sn in r²SCAN is often half the real one."], "values": {"refractive_index_at_long_wavelengths": 1.81, "electronic_permittivity": 3.28, "refractive_index_at_589_nm": 1.91, "refractive_index_at_589_nm_by_polarisation": {"at 3° from c": 1.87, "along b": 1.91, "nearly perpendicular to the bc plane": 1.94}, "birefringence_at_long_wavelengths": 0.083, "birefringence_at_589_nm": 0.073, "abbe_number": null, "onset_of_direct_absorption_at_1_per_μm_eV": 2.58, "onset_above_band_gap_eV": 0.06, "onset_of_direct_absorption_at_10_per_μm_eV": 3.34, "direct_absorption_at_589_nm_per_μm": 0, "efficiency_of_an_ideal_solar_cell_0.5_μm_thick_by_direct_absorption_percent": 10.4}, "structure": {"cell": {"a": 7.62, "b": 9.839, "c": 5.897, "beta": 129.12}, "sites": [["K", "4e", 0, 0.0997, 0.25], ["Na", "4e", 0, 0.4667, 0.25], ["Cd", "4e", 0, 0.7547, 0.25], ["O", "8f", 0.2159, 0.3762, 0.1493]], "relaxed_in": "r²SCAN", "starting_structure": "a calculated one, made by putting other elements into a structure from the Materials Project or the Crystallography Open Database and relaxing it with the learned potential PET-OMat"}, "ground_state": {"method": "r²SCAN", "program": "dft", "energy_above_hull_meV_per_atom": 1, "magnetic_order": "none"}, "notes_on_the_results": {"notes": ["Every transition is moved up by 0.90 eV, which makes the least direct gap 2.53 eV, as in HSE06. That is also its band gap.", "The transition across r²SCAN's least direct gap, at Γ, is weak: its Kane energy 2|p|²/m is 0.86 eV, as a mean over polarisations. The first transition at that point whose mean Kane energy is 1 eV or more lies 0.21 eV higher.", "Some polarisation reaches 1 per μm at 2.53 eV, and at 2.92 eV all of them do, a spread of 0.39 eV. The first polarisation lies at 15° from c and the last at 55° from a, 89° apart.", "Up to 10 eV, the mean ε₂, smoothed by 0.1 eV, has peaks of 1.8 at 4.9 eV and 3.0 at 7.3 eV.", "The mean index rises by 0.1464 from 656 to 486 nm, for an Abbe number of 6.2, which doesn't count, since the crystal absorbs at or near those wavelengths.", "Sunlight (AM1.5G) offers 5.8 mA/cm² above the band gap of 2.53 eV, of which a film 500 nm thick on a mirror, with no reflection at its front, absorbs 5.1. With only the radiative loss of a perfect absorber with that gap, a film's efficiency would be 10.4%."]}, "run_times": {"this_property": ["HSE06 single point with band energies (10 atoms, 60 k-points, bands at 4 k-points): 15 s on 16 vCPUs (AMD EPYC).", "r²SCAN single point with independent-particle optics (10 atoms, 90 k-points, 85 bands, k·p interpolation between the k-points): 49 s on 4 vCPUs (AMD EPYC).", "r²SCAN single point with independent-particle optics (10 atoms, 90 k-points, 1 k-point for the optics, 16 empty bands): 17 s on 4 vCPUs (Intel Xeon).", "Together these used 8.4 vCPU-minutes."]}}